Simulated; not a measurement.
{"formula": "Au2BiAs", "space_group": "R-3m", "property": "Bader charges", "method": {"name": "r²SCAN, with Bader's analysis of the density", "program": "our DFT code", "known_error": "In our tests on over 100 crystals, our DFT code's and VASP's mean charges of an element differed by 0.01 e in the median, and by about 0.3 e at most, in perchlorates, where our DFT code's match a calculation with all the electrons."}, "notes": ["A Bader charge is not an oxidation state: in a salt it's usually smaller, and in an alloy it also counts how the atoms share the space.", "Our own script averages the atoms' charges, and gives any maximum of the density on a bond between two like atoms of a non-metal or metalloid to those atoms.", "Electrons between the atoms, as in an electride, count as an atom's unless the density has a maximum there.", "The values leave out spin–orbit coupling."], "values": {"mean_charges_e": {"Au": -0.4, "Bi": 0.72, "As": 0.08}, "mean_basin_volumes_Å3": {"Au": 23.0, "Bi": 24.3, "As": 18.7}}, "structure": {"cell": {"a": 4.049, "c": 18.809}, "sites": [["Au", "6c", 0, 0, 0.2373], ["Bi", "3a", 0, 0, 0], ["As", "3b", 0, 0, 0.5]], "relaxed_in": "r²SCAN", "starting_structure": "a calculated one from the Alexandria database"}, "ground_state": {"method": "r²SCAN", "program": "our DFT code", "energy_above_hull_meV_per_atom": 105, "magnetic_order": "none"}, "run_times": {"this_property": ["Our DFT code, r²SCAN single point with Bader charges (4 atoms, 2,704 k-points): 60 s on 4 vCPUs (Intel Xeon)."]}}